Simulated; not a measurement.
{"formula": "Na3TiF8", "space_group": "Cmcm", "property": "refractive index and optical absorption", "method": {"name": "r²SCAN by independent particles, moved to HSE06's gap, without excitons, local fields, phonons or spin–orbit coupling", "program": "dft", "known_error": "We have no test on magnets, and in our tests on 54 other crystals with direct gaps over 1.2 eV, it missed the refractive index measured below the gap by 3% on average."}, "notes": ["In a magnet one shift for all transitions is crude, and those within an ion's own shell, which colour many such crystals, are missing.", "The onsets share the error of HSE06's gap. We have no test on such magnets, and in our tests on 44 magnetic insulators of 3d metals HSE06 missed the measured gap by 0.7 eV on average.", "Coordinates of k are in the reciprocal axes of the conventional cell.", "The remaining notes are on the crystal's structure and ground state.", "Where the moments lie on non-metals, the gap in r²SCAN can be far narrower than a hybrid functional's.", "r²SCAN can choose the wrong magnetic order, or give one to a crystal that really has none."], "caution": "Some of these results are doubtful; see the notes after them.", "structure": {"cell": {"a": 7.155, "b": 13.709, "c": 6.513}, "sites": [["Na", "4c", 0, 0.1766, 0.25], ["Na", "8g", 0.2488, 0.906, 0.25], ["Ti", "4c", 0, 0.654, 0.25], ["F", "8f", 0, 0.0708, 0.528], ["F", "8f", 0, 0.3453, 0.0396], ["F", "8g", 0.1847, 0.5599, 0.25], ["F", "8g", 0.1904, 0.748, 0.25]], "relaxed_in": "r²SCAN", "starting_structure": "a calculated one from the Alexandria database"}, "values": {"refractive_index_at_long_wavelengths": 1.47, "electronic_permittivity": 2.15, "refractive_index_at_589_nm": 1.49, "refractive_index_at_589_nm_by_polarisation": {"along a": 1.44, "along b": 1.59, "along c": 1.43}, "birefringence_at_long_wavelengths": 0.134, "birefringence_at_589_nm": 0.157, "abbe_number": 33, "onset_of_direct_absorption_at_1_per_μm_eV": 4.39, "onset_above_band_gap_eV": 0.0, "onset_of_direct_absorption_at_10_per_μm_eV": 5.22, "direct_absorption_at_589_nm_per_μm": 0, "efficiency_of_an_ideal_solar_cell_0.5_μm_thick_by_direct_absorption_percent": 0.0}, "ground_state": {"method": "r²SCAN", "program": "dft", "energy_above_hull_meV_per_atom": 26, "magnetic_order": "antiferromagnetic", "kind_of_order_is_decided_in_this_method": false}, "notes_on_the_results": {"notes": ["Every transition is moved up by 1.95 eV, which makes the least direct gap 4.39 eV, as in HSE06. That is also its band gap, to within 0.02 eV.", "The transition across r²SCAN's least direct gap, at the zone-boundary point k = (0, 1, 0), is weak: its Kane energy 2|p|²/m is 0.01 eV, as a mean over polarisations (0.00 along a, 0.02 along b and 0.02 along c). No transition at that point up to 3.0 eV higher has a mean Kane energy of 1 eV.", "Some polarisation reaches 1 per μm at 4.39 eV, but from 4.52 to 4.81 eV none does, and only at 5.04 eV do they all. By axis, it is first reached at 5.04 eV along a, 4.39 eV along b and 4.39 eV along c. In between, the strongest absorption falls back to 0.00 per μm, at 4.66 eV.", "Up to 11 eV, the mean ε₂, smoothed by 0.1 eV, has peaks of 3.5 at 5.4 eV, 3.2 at 8.4 eV, 0.94 at 9.2 eV and 2.7 at 10.9 eV.", "A weaker band lies below the main absorption, and the onset at 1 per μm may be either's.", "The remaining notes are on the crystal's structure and ground state.", "Learned potentials relaxed some other structures of this formula and put them higher, and DFT didn't calculate them, so one may still be lower.", "The magnetic order is undecided, since the lowest states are too close to rank with confidence.", "The gap depends on the order: in r²SCAN and on the same k-points, another state, with a net moment of 1.0 μB per formula unit, has a gap that is 0.28 eV narrower."]}, "run_times": {"this_property": ["HSE06 single point with band energies (24 atoms, 36 k-points, bands at 5 k-points, spin-polarised): 27 s on 16 vCPUs (AMD EPYC).", "r²SCAN single point with independent-particle optics (24 atoms, 128 k-points, 64-point k-mesh for the optics, 175 bands, k·p interpolation between the k-points, spin-polarised): 73 s on 16 vCPUs (Intel Xeon).", "r²SCAN single point with independent-particle optics (24 atoms, 128 k-points, 1 k-point for the optics, 44 empty bands, spin-polarised): 51 s on 16 vCPUs (Intel Xeon).", "Together these used 40 vCPU-minutes."]}}